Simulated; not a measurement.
{"formula": "MnF2", "space_group": "Pbcn", "property": "magnetic ground state among collinear orders", "method": {"name": "r²SCAN+U (U = 1.7 eV on Mn)", "program": "dft", "known_error": "On oxides and halides with a U in our tests, it told rightly whether a magnet has a net moment or is an antiferromagnet in 158 of 184, missed measured ordered moments by 0.3 μB on average, and gave an order to 10 of 11 that really have none. Its competing phases and elements may have used one too. Put on one zero, their energies agreed within 0.13 meV per atom in nine of ten, but about one magnetic run in fifty ended in another state."}, "notes": ["The moments are spins alone, and a site's is that within a sphere whose radius is about 0.4 of its atom's shortest bond.", "In our tests on five chlorides and bromides, the gap in r²SCAN with a U was up to 1.5 eV too narrow. We have tested no fluoride, whose gap may be several eV too narrow."], "caution": "Some of these results are doubtful; see the notes after them.", "structure": {"cell": {"a": 4.956, "b": 5.817, "c": 5.365}, "sites": [["Mn", "4c", 0, 0.1708, 0.25], ["F", "8d", 0.2285, 0.1059, 0.5789]], "relaxed_in": "r²SCAN+U (U = 1.7 eV on Mn)", "starting_structure": "a calculated one from the Materials Project"}, "values": {"magnetic_order": "antiferromagnetic", "kind_of_order_is_decided_in_this_method": true, "net_moment_μB_per_formula_unit": 0.0, "site_moments_μB": {"Mn": [4.23, -4.23]}, "list_of_orders": [{"order": "the ground state's order (spins opposed in none of the Mn–Mn pairs at 3.34 Å, all at 3.77 Å and all at 3.82 Å)", "energy_meV_per_magnetic_atom": -18.9}, {"order": "spins opposed in half of the Mn–Mn pairs at 3.34 Å, all at 3.77 Å and half at 3.82 Å", "energy_meV_per_magnetic_atom": -14.0}, {"order": "spins opposed in half of the Mn–Mn pairs at 3.34 Å, half at 3.77 Å and all at 3.82 Å", "energy_meV_per_magnetic_atom": -13.1}, {"order": "spins opposed in all of the Mn–Mn pairs at 3.34 Å, all at 3.77 Å and none at 3.82 Å", "energy_meV_per_magnetic_atom": -8.8}, {"order": "parallel spins", "energy_meV_per_magnetic_atom": 0}]}, "ground_state": {"method": "r²SCAN+U", "program": "dft", "energy_above_hull_meV_per_atom": 0}, "notes_on_the_results": {"notes": ["By their coarse meshes of k-points, the list's energies can be several meV off.", "The crystal's relaxation began in space group P-42m with 12 atoms in the primitive cell, and didn't keep that symmetry.", "Spins are parallel out to 3.34 Å, and opposed in all of the Mn–Mn pairs at 3.77 Å and in all at 3.82 Å. The spins form alternating (100) layers, 2.5 Å apart. In the usual tetragonal axes of the undistorted crystal, they are (001) layers.", "This is the lowest state found from 30 collinear starts. The list's distances and energies, per Mn, are from rougher runs with fewer k-points, on one structure close to the final one. With the two compared states relaxed and with the full k-points, this state lies 18.4 meV per Mn below parallel spins. Started afresh on this order's own structure, and relaxed, parallel spins lie 18.5 meV per Mn above it. The list leaves out further states, from −8.8 up.", "Parallel spins gain 68 meV per Mn by a distortion that changes the crystal's symmetry, to which an opposed order led, and the comparison allows for that."]}}